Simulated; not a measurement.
{"formula": "FeO(OH)", "space_group": "Cmc2_1", "property": "piezoelectric response", "method": {"name": "r²SCAN+U+rVV10 (U = 2.5 eV on Fe), from the Berry phases and stresses of strained cells, the Born charges and the vibrations at Γ, at 0 K, with those charges from Berry phases, and with the electronic permittivity in HSE06, in its magnetic order and averaged over that order's domains", "program": "dft", "known_error": "In our tests of r²SCAN on three crystals like wurtzite, d₃₃ was 2 to 20% from the measured one, and a soft crystal's coefficients, or those whose electrons' and atoms' parts largely cancel, can be much further off; none of those tests was on a magnet."}, "notes": ["Perturbation theory here doesn't take r²SCAN with spin, so the electronic permittivity, on which k² and g rest in part, is HSE06's. In our tests HSE06's electronic permittivity was 5% below the measured one in MnO, and 7 to 25% below PBEsol+U's in four oxides. The H nuclei's zero-point motion is left out, and can change the response greatly where a hydrogen bond is short or a group of atoms turns easily.", "The coefficients are the independent ones of one structural domain, in Voigt's notation, with x along a and y in the plane of a and b. e is for a held strain, and d for a free crystal. Both change sign in the inverted crystal.", "The remaining notes are on the crystal's structure and ground state.", "A real form can lie above another if it is made at high pressure or temperature. DFT can also misrank two forms, as r²SCAN puts rutile above anatase, and hcp Co above bcc.", "In our tests on oxides, the gap in r²SCAN with a U missed measured ones by 0.5 eV on average, and was about as often too wide as too narrow.", "r²SCAN+U+rVV10 can choose the wrong magnetic order, or give one to a crystal that really has none."], "caution": "Some of these results are doubtful; see the notes after them.", "structure": {"cell": {"a": 3.063, "b": 12.39, "c": 3.882}, "sites": [["Fe", "4a", 0, 0.1765, 0], ["O", "4a", 0, 0.2093, 0.4994], ["O", "4a", 0, 0.429, 0.5034], ["H", "4a", 0, 0.4821, 0.3098]], "relaxed_in": "r²SCAN+U+rVV10 (U = 2.5 eV on Fe)", "starting_structure": "a measured one from the Crystallography Open Database"}, "values": {"largest_longitudinal_e_C_per_m2": 1.0, "largest_longitudinal_d_pC_per_N": 6.5, "largest_shear_d_pC_per_N": 10.7, "size_of_hydrostatic_d_pC_per_N": 6.6, "largest_longitudinal_g_mV_m_per_N": 61.2, "largest_thickness_coupling_k2_percent": 5.3, "largest_shear_thickness_coupling_k2_percent": 8.7, "largest_clamped_film_e31f_C_per_m2": 0.66, "largest_harvesting_figure_GPa": 4.4, "e_C_per_m2": {"e15": 0.04, "e24": 0.77, "e31": 0.3, "e32": 0.69, "e33": 0.58}, "d_pC_per_N": {"d15": 0.5, "d24": 10.7, "d31": 0.1, "d32": 6.0, "d33": 0.4}, "elastic_constants_GPa": {"C11": 245, "C12": 38.3, "C13": 81.9, "C22": 108, "C23": 76.2, "C33": 261, "C44": 71.6, "C55": 73.6, "C66": 18.0}}, "ground_state": {"method": "r²SCAN+U+rVV10", "program": "dft", "energy_above_hull_meV_per_atom": 31, "magnetic_order": "antiferromagnetic"}, "notes_on_the_results": {"notes": ["The longitudinal e is largest in size along (x, y, z) = (0.00, 0.74, 0.67), at +1.00 C/m². Of that, +0.09 comes from the electrons with the atoms held, and +0.91 from the atoms' shifts.", "A plate's most nearly longitudinal thickness vibration has a coupling k² of up to 5.3%, with the plate's normal along (x, y, z) = (0.00, 0.91, 0.42). Along it, the static permittivity with the cell held is 10.6, and the stiffness against stretching is 146 GPa. A shear thickness vibration's k² is up to 8.7%, with the normal along b. Its motion is along (x, y, z) = (0.00, 0.00, 1.00), with an e of 0.77 C/m² in size and a stiffness at zero field of 71.6 GPa. The static permittivity along that normal is 9.8.", "In a film that its substrate holds in the plane, the transverse coefficient e₃₁,f, which is the charge on its faces for a stretch in the plane, is up to 0.66 C/m² in size, with the film's normal along (x, y, z) = (0.00, 0.90, 0.44). With that normal, e₃₁,f is −0.66 C/m² for a stretch along (x, y, z) = (0.00, −0.44, 0.90), against −0.15 for one across that. Of the −0.66, −0.06 comes from the electrons with the atoms held, and −0.60 from the atoms' shifts, to which the vibration at 3131 cm⁻¹ (94% H, by kinetic energy) gives −0.39. The harvesting figure e₃₁,f²/ε is up to 4.4 GPa, with the normal along (x, y, z) = (0.00, 0.90, 0.43), where the film's relative permittivity is 11.3.", "In size, the largest longitudinal d is 6.5 pC/N, along (x, y, z) = (0.00, 0.81, 0.58). The largest voltage coefficient g of a plate with electrodes on its faces, which is d over the free crystal's permittivity, both along its normal, is 61.2 mV m/N, along (x, y, z) = (0.00, 0.84, 0.54). The largest shear coefficient of any cut is 10.7 pC/N in size, with the field along b, and the shear in a plane that contains the field. The hydrostatic coefficient, which is the polarisation that an equal pressure on all sides gives, is 6.6 pC/N in size. For a field along the polar axis, in whichever sense gives the larger result, the least of the three principal strain coefficients is 0.1 pC/N. That is no further from zero than its error of 0.8 pC/N, so its sign isn't settled.", "Without the outer atoms of its molecular groups or complex anions, the crystal is within 0.2 Å of having an inversion centre. So the effect rests on the orientation that those have here.", "For comparison, the crystal was relaxed again and calculated wholly in PBEsol, with a U of 3.5 eV on Fe, without dispersion forces. Its volume there is 0.6% smaller. Its gap on the k-mesh is then 1.67 eV. That gives a largest longitudinal e of 1.07 C/m² and d of 6.6 pC/N. That relaxation, and any run in PBEsol with phonons or Berry phases, count in this record's times, but not in its values.", "The remaining notes are on the crystal's structure and ground state.", "An atom of Fe has a shortest bond of 1.98 Å, against 1.81 in the starting structure. So it may have ended in a higher spin state than the real crystal's, and then the structure, moments and gap aren't the real one's.", "The crystal lies 31 meV per atom above another structure of this formula, a measured one (COD 2211652) in space group Pnma."]}, "run_times": {"this_property": ["r²SCAN+U+rVV10 finite-difference Γ-point phonons with their ground state (16 atoms, 108 k-points, spin-polarised): 2.0 min on 16 vCPUs (AMD EPYC).", "r²SCAN+U+rVV10 single point with Berry-phase polarisation, 42 runs (16 atoms, spin-polarised): from 11 s (256 k-points) to 2.2 min (400 k-points) on 16 vCPUs, summing to 28 min.", "HSE06 single point (16 atoms, 36 k-points, spin-polarised): 25 s on 16 vCPUs (Intel Xeon).", "HSE06 DFPT permittivity and Born charges with their ground state (16 atoms, 36 k-points, further k-points of its own for the field's response, spin-polarised): 6.1 min on 16 vCPUs (Intel Xeon).", "PBEsol+U single point (16 atoms, 81 k-points, spin-polarised): 7 s on 4 vCPUs (AMD EPYC).", "PBEsol+U relaxation, 2 runs (16 atoms, spin-polarised): 11 s (270 k-points, 2 steps) and 36 s (81 k-points, 8 steps) on 16 vCPUs.", "PBEsol+U single point with band energies, 2 runs (16 atoms, 270 k-points, spin-polarised): 14 s (bands at 10 k-points) and 25 s (bands at 141 k-points) on 16 vCPUs (Intel Xeon).", "PBEsol+U DFPT Γ-point phonons, permittivity and Born charges with their ground state (16 atoms, 108 k-points, further k-points of its own for the field's response, spin-polarised): 2.1 min on 16 vCPUs (Intel Xeon).", "PBEsol+U single point with Berry-phase polarisation, 9 runs (16 atoms, 605 k-points, spin-polarised): 17 to 36 s each on 16 vCPUs, summing to 3.8 min.", "Together these used 12 vCPU-hours."]}}